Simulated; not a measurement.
{"formula": "ZnCoO(PO4)", "space_group": "P-1", "property": "magnetic ordering temperature, exchange couplings and magnons", "method": {"name": "r²SCAN+U (U = 2.3 eV on Co) fit to collinear orders' energies, with a classical Monte Carlo", "program": "The DFT code and UppASD 6.0.2", "known_error": "On oxides and fluorides with a U it was mostly too low, and came within a quarter of the measured ordering temperature for 7 of 9 in our first test but only 1 of 11 in a second, where it gave 0.1 to 2 times the measured one, and it was far too high for a ferromagnetic iodide."}, "notes": ["These values belong to the calculated collinear order, which may well not be the real one, and another order would have others.", "The couplings are from the energies of collinear orders, with the relaxed crystal held. 27 runs were made, in cells of up to 32 atoms. The k-meshes have 30 to 72 points.", "The magnons are from linear spin-wave theory without anisotropy.", "The Curie–Weiss temperature is much rougher than an ordering temperature, and can have the wrong sign where couplings compete.", "A coupling's neighbours are the number of such pairs that an atom of its first site has, on average.", "With a U the couplings and magnons may still be too strong. Classical spins order too low, which can hide that in the temperature.", "An element's sites are numbered as they come in the structure.", "The remaining notes are on the crystal's structure and ground state.", "In our tests on oxides, the gap in r²SCAN with a U missed measured ones by 0.5 eV on average, and was about as often too wide as too narrow.", "r²SCAN+U can choose the wrong magnetic order, or give one to a crystal that really has none."], "caution": "Some of these results are doubtful; see the notes after them.", "structure": {"cell": {"a": 5.28, "b": 5.418, "c": 6.813, "alpha": 106.87, "beta": 106.44, "gamma": 98.28}, "sites": [["Zn", "2i", 0.2584, 0.634, 0.2439], ["Co", "1a", 0, 0, 0], ["Co", "1b", 0, 0, 0.5], ["P", "2i", 0.3263, 0.6091, 0.7414], ["O", "2i", 0.0948, 0.9313, 0.2538], ["O", "2i", 0.1402, 0.6565, 0.8814], ["O", "2i", 0.2479, 0.7267, 0.5614], ["O", "2i", 0.312, 0.3057, 0.6467], ["O", "2i", 0.3697, 0.2874, 0.1165]], "relaxed_in": "r²SCAN+U (U = 2.3 eV on Co)", "starting_structure": "a calculated one from the Alexandria database"}, "values": {"neel_temperature_K": 15, "mean_field_temperature_K": 31, "curie_weiss_temperature_K": 11, "model_keeps_the_order": true, "magnon_bandwidth_meV": 14, "fastest_magnon_speed_km_per_s": 0.86, "slowest_magnon_speed_km_per_s": 0.35, "mean_spins_with_what_they_induce_μB": {"Co1": 4.0, "Co2": 2.0}, "chief_couplings": [{"pair": "Co1–Co2", "distance_Å": 3.41, "neighbours": 2, "spins": "parallel", "J_meV": 3.4}, {"pair": "Co1–Co2", "distance_Å": 5.5, "neighbours": 2, "spins": "opposed", "J_meV": -0.39}, {"pair": "Co1–Co2", "distance_Å": 6.3, "neighbours": 2, "spins": "parallel", "J_meV": 0.73}, {"pair": "Co2–Co2", "distance_Å": 5.42, "neighbours": 2, "spins": "opposed", "J_meV": -0.77}, {"pair": "Co2–Co2", "distance_Å": 6.81, "neighbours": 2, "spins": "parallel", "J_meV": -0.29}, {"pair": "Co1–Co1", "distance_Å": 6.81, "neighbours": 2, "spins": "parallel", "J_meV": -0.76}, {"pair": "Co1–Co1", "distance_Å": 7.0, "neighbours": 2, "spins": "parallel", "J_meV": -0.59}, {"pair": "Co1–Co1", "distance_Å": 7.32, "neighbours": 2, "spins": "parallel", "J_meV": -0.39}]}, "ground_state": {"method": "r²SCAN+U", "program": "dft", "energy_above_hull_meV_per_atom": 66, "magnetic_order": "antiferromagnetic", "kind_of_order_is_decided_in_this_method": false}, "notes_on_the_results": {"notes": ["They are fitted to E = −Σ J e·e over pairs of unit vectors, so a positive J favours parallel spins. There are 16 couplings, out to 7.3 Å, which take in those of longer bonds. Of the couplings, 8 are too small to tell from none, and taken as none. The fit has no separate term for 2 bonds within that reach, the shortest at 7.05 Å, so their couplings are either missing or taken in by others. The fit misses the energies by 0.21 meV per spin, where those energies span 8.9 meV per spin. So large a misfit could hide weak couplings that matter, so the results are rough.", "All of one atom's couplings add up to: Co1 +5.56, Co2 +10.0 meV. In such a sum each counts as positive where it favours this order. In the model, parallel spins lie 1.6 meV per spin above this order, with the structure held.", "In the model this order is stable against every small turn, so no spiral, canting or other order lies lower.", "With the same couplings, quantum spins that all had one S would have mean-field and Curie–Weiss temperatures (S + 1)/S times as large as these classical ones. But the model's moments differ in size, and if the real spins do too, no such factor holds."]}, "run_times": {"this_property": ["r²SCAN+U single point, 27 runs (spin-polarised): from 11 s (16 atoms, 72 k-points) to 29 s (32 atoms, 48 k-points) on 16 vCPUs (AMD EPYC), summing to 8.5 min.", "UppASD, classical Heisenberg Monte Carlo temperature scan with the model's ground state and spin waves (4 spins and 22 couplings per cell, supercells of some thousands of spins): 18 s on 16 vCPUs (AMD EPYC).", "Together these used 2.3 vCPU-hours."]}}